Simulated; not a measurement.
{"formula": "BaV(PO4)2", "space_group": "C2/m", "property": "Bader charges", "method": {"name": "r²SCAN+U (U = 1 eV on V), with Bader's analysis of the density", "program": "our DFT code", "known_error": "In our tests on over 100 crystals, our DFT code's and VASP's mean charges of an element differed by 0.01 e in the median, and by about 0.3 e at most, in perchlorates, where our DFT code's match a calculation with all the electrons."}, "notes": ["Sites are numbered by element in the order of the structure's list, and are given only where an element's atoms differ by 0.05 e or more.", "A Bader charge is not an oxidation state: in a salt it's usually smaller, and in an alloy it also counts how the atoms share the space.", "Our own script averages the atoms' charges, and gives any maximum of the density on a bond between two like atoms of a non-metal or metalloid to those atoms.", "The remaining notes are on the crystal's structure and ground state.", "r²SCAN+U can choose the wrong magnetic order, or give one to a crystal that really has none.", "A U can give moments to a compound with one d electron that really has none, as it does the metal SrVO₃, and VO₂, whose ions really pair."], "structure": {"cell": {"a": 8.104, "b": 5.202, "c": 7.749, "beta": 95.49}, "sites": [["Ba", "2a", 0, 0, 0], ["V", "2c", 0, 0, 0.5], ["P", "4i", 0.3699, 0, 0.7046], ["O", "4i", 0.2246, 0, 0.5596], ["O", "4i", 0.3151, 0, 0.8858], ["O", "8j", 0.0254, 0.257, 0.3192]], "relaxed_in": "r²SCAN+U (U = 1 eV on V)", "starting_structure": "a calculated one, made by putting other elements into a structure from the Materials Project or the Crystallography Open Database and relaxing it with the learned potential PET-OMat"}, "values": {"mean_charges_e": {"Ba": 1.72, "V": 2.33, "P": 3.89, "O": -1.48}, "charges_of_unlike_sites_e": {"O1": -1.39, "O2": -1.56, "O3": -1.48}, "mean_basin_volumes_Å3": {"Ba": 24.8, "V": 6.7, "P": 2.8, "O": 15.4}}, "ground_state": {"method": "r²SCAN+U", "program": "our DFT code", "energy_above_hull_meV_per_atom": 0, "magnetic_order": "antiferromagnetic"}, "run_times": {"this_property": ["Our DFT code, r²SCAN+U single point with Bader charges (24 atoms, 128 k-points, spin-polarised): 43 s on 16 vCPUs (AMD EPYC)."]}}